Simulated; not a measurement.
{"formula": "Sc3Rh4In", "space_group": "R-3m", "property": "phonon-limited electrical resistivity", "method": {"name": "Harmonic phonons and their coupling to the electrons by linear response in r²SCAN, without spin–orbit coupling, and then the Boltzmann equation, whose result our own script scales to the converged plasma energy", "program": "dft", "known_error": "In our tests it gave 0.35 to 1.6 times the measured resistivities of 37 compounds, and typically 0.85 times."}, "notes": ["The mesh of phonons stands for a supercell 13 Å wide. The electrons' smearing of 0.4 eV, with which the phonons were calculated, can hide a weak charge-density wave. For the sums over the Fermi surface, the phonons and their coupling were interpolated onto a much denser mesh.", "The resistivity that is given without an axis is the inverse of the conductivity's mean over directions, the mean free path is a mean too, and the plasma energy a root mean square.", "In our tests on 20 superconductors, λ in r²SCAN was typically 1.5 times the value inferred from experiment."], "caution": "Some of these results are doubtful; see the notes after them.", "structure": {"cell": {"a": 4.531, "c": 22.16}, "sites": [["Sc", "3a", 0, 0, 0], ["Sc", "6c", 0, 0, 0.2473], ["Rh", "6c", 0, 0, 0.1225], ["Rh", "6c", 0, 0, 0.3735], ["In", "3b", 0, 0, 0.5]], "relaxed_in": "r²SCAN", "starting_structure": "a calculated one from the Alexandria database"}, "values": {"resistivity_300K_microohm_cm": 18, "resistivity_by_axis_300K_microohm_cm": {"a": 19, "c": 16}, "resistivity_rise_300K_percent_per_K": 0.37, "resistivity_77K_microohm_cm": 2.7, "resistivity_of_8nm_wire_along_best_of_three_axes_300K_microohm_cm": 77, "current_weighted_mean_free_path_300K_nm": 25, "drude_lifetime_300K_fs": 61, "electronic_thermal_conductivity_by_wiedemann_franz_300K_W_per_m_K": 40, "plasma_energy_eV": 2.1, "plasma_energy_by_axis_eV": {"a": 2.0, "c": 2.2}, "root_mean_square_fermi_speed_1e6_m_per_s": 0.39, "states_of_both_spins_at_fermi_level_per_eV_per_atom": 0.18, "electron_phonon_coupling_lambda": 0.07, "transport_electron_phonon_coupling": 0.07, "phonon_energy_below_which_half_of_the_transport_coupling_lies_meV": 18, "phonon_energy_below_which_half_of_the_resistivity_at_77K_lies_meV": 16}, "ground_state": {"method": "r²SCAN", "program": "dft", "energy_above_hull_meV_per_atom": 12, "magnetic_order": "none"}, "notes_on_the_results": {"notes": ["The ground state is a semimetal, whose bands overlap by under 0.5 eV, so the values depend strongly on where the functional puts the bands' edges. Two such crystals that we compared with measurements got only about a third of their measured resistivities.", "The density of states is averaged over much less than 0.1 eV, and a mean over that range differs from it.", "In μΩ cm, the resistivity is 1207 times the transport coupling, λ_tr, over the square of the plasma energy in eV, times 0.95 for how fully 300 K excites the phonons, and times 0.97 for the rest: the current favours the states that scatter least, and the bands change within kT of the Fermi level. The rise with temperature and the value at 77 K are by Ziman's formula, which at 77 K lay 10 to 80% above the full Boltzmann equation in our tests.", "The wire is a square one along a, the best of three directions at right angles, whose walls scatter every electron diffusely. Wires in other directions may differ: in our two tests on cubic metals, they gave up to 7% more in NiAl, and about twice as much in ReO₃.", "The mean free path isn't scaled to the converged plasma energy, and its convergence with the mesh for the Fermi surface wasn't checked. With an eighth of the points on the mesh for the Fermi surface, the resistivity comes out within 1%, and the wire's differs by under 1%. The full mesh's density of states is within 3% of the converged one. The phonons' own mesh wasn't refined. At q = (0, 0, 1.5) and q = (0.5, 0, 0.5) in the reciprocal axes of the cell that is given, where a distortion would double the primitive cell, the phonons are merely interpolated, so an instability there could be missed.", "The remaining notes are on the crystal's structure and ground state.", "The crystal lies 12 meV per atom above another structure of this formula, one from our own calculations in space group Im-3m."]}, "run_times": {"this_property": ["r²SCAN single point, 2 runs (8 atoms): 6 s (64 k-points) and 19 s (864 k-points) on 4 vCPUs (Intel Xeon).", "r²SCAN relaxation (8 atoms, 256 k-points, 3 steps): 13 s on 4 vCPUs (Intel Xeon).", "r²SCAN DFPT electron–phonon coupling with its ground state, Boltzmann resistivity and Eliashberg equations (8 atoms, 432 k-points, 16-point q-mesh, 8,192-point fine k- and q-mesh): 17 min on 60 vCPUs (Intel Xeon).", "Together these used 17 vCPU-hours."]}}